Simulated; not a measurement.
{"formula": "La2FeInO6", "space_group": "P2_1/c", "property": "refractive index and optical absorption", "method": {"name": "r²SCAN+U by independent particles, moved to HSE06's gap, without excitons, local fields, phonons or spin–orbit coupling", "program": "dft", "known_error": "We have no test on magnets, and in our tests on 54 other crystals with direct gaps over 1.2 eV, it missed the refractive index measured below the gap by 3% on average."}, "notes": ["In a magnet one shift for all transitions is crude, and those within an ion's own shell, which colour many such crystals, are missing. r²SCAN+U misplaces the f levels of La, so the transitions from or to them are unreliable.", "Spin–orbit coupling, which is left out, may change the gap and this spectrum.", "The onsets share the error of HSE06's gap. In our tests on 44 magnetic insulators of 3d metals, HSE06 missed the measured gap, mostly an edge of absorption, by 0.7 eV on average, and was usually too wide.", "The remaining notes are on the crystal's structure and ground state.", "In our tests on oxides, the gap in r²SCAN with a U missed measured ones by 0.5 eV on average, and was about as often too wide as too narrow.", "r²SCAN+U can choose the wrong magnetic order, or give one to a crystal that really has none."], "values": {"refractive_index_at_long_wavelengths": 2.12, "electronic_permittivity": 4.48, "refractive_index_at_589_nm": 2.17, "refractive_index_at_589_nm_by_polarisation": {"nearly perpendicular to the ab plane": 2.15, "at 24° from b": 2.18, "at 24° from a": 2.19}, "birefringence_at_long_wavelengths": 0.03, "birefringence_at_589_nm": 0.034, "abbe_number": 26, "onset_of_direct_absorption_at_1_per_μm_eV": 3.87, "onset_above_band_gap_eV": 0.36, "onset_of_direct_absorption_at_10_per_μm_eV": 4.52, "direct_absorption_at_589_nm_per_μm": 0, "efficiency_of_an_ideal_solar_cell_0.5_μm_thick_by_direct_absorption_percent": 0.2}, "structure": {"cell": {"a": 5.649, "b": 5.79, "c": 9.871, "beta": 125.18}, "sites": [["La", "4e", 0.2622, 0.0473, 0.7501], ["Fe", "2a", 0, 0, 0], ["In", "2d", 0.5, 0, 0.5], ["O", "4e", 0.1445, 0.0318, 0.2417], ["O", "4e", 0.2483, 0.7113, 0.0533], ["O", "4e", 0.339, 0.1964, 0.0504]], "relaxed_in": "r²SCAN+U (U = 2.5 eV on Fe)", "starting_structure": "a guess, made by putting other elements into a known structure and scaling its cell"}, "ground_state": {"method": "r²SCAN+U", "program": "dft", "energy_above_hull_meV_per_atom": 24, "magnetic_order": "antiferromagnetic"}, "notes_on_the_results": {"notes": ["Every transition is moved up by 0.99 eV, which makes the least direct gap 3.51 eV, as in HSE06. That is also its band gap.", "The transition across r²SCAN+U's least direct gap is forbidden or nearly so: its Kane energy 2|p|²/m is under 0.01 eV. The first transition at that point whose mean Kane energy is 1 eV or more lies 2.43 eV higher.", "Direct absorption that is under 1 per μm, but can still matter in a thick piece, begins at the least direct gap of 3.51 eV.", "The polarisations' onsets lie close together: their spread, from where one reaches 1 per μm to where all do, is 0.06 eV.", "Up to 11 eV, the mean ε₂, smoothed, has peaks of 0.53 at 4.1 eV, 3.4 at 5.5 eV, 5.1 at 7.3 eV and 5.3 at 8.7 eV."]}, "run_times": {"this_property": ["HSE06 single point with band energies (40 atoms, 16 k-points, bands at 1 k-point, spin-polarised): 1.7 min on 32 vCPUs (AMD EPYC).", "r²SCAN+U single point with independent-particle optics, 2 runs (40 atoms, 96 k-points, spin-polarised): 4.8 min (1 k-point for the optics, 178 empty bands) and 1.7 h (231 empty bands) on 16 vCPUs (AMD EPYC).", "Together these used 30 vCPU-hours."]}}